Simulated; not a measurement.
{"formula": "NaMgF3", "space_group": "Pnma", "property": "the elastic constants, and the bulk, shear and Young's moduli", "method": {"name": "small strains, starting from the crystal as relaxed in SCAN", "program": "VASP 6.6.1", "run_in": "SCAN", "as_run": ["VASP strained the relaxed crystal, in SCAN."], "in_general": "The cell is strained slightly along each independent direction, its atoms are relaxed, and the elastic constants are read from the stresses, in the ground state's own method and magnetic order. The moduli are Hill's means for a dense polycrystal at 0 K. They say how a perfect crystal gives at first, and nothing of when it yields or breaks. Our DFT code, VASP or ABINIT gives the forces and stresses, and our own scripts fit the constants to them. Outside our DFT code they also relax the atoms, and they correct VASP's stress for its cutoff."}, "notes": ["VASP strained the relaxed crystal, in SCAN."], "caution": "Some of these results are doubtful; see the notes after them.", "values": {"bulk_modulus_in_GPa": null, "shear_modulus_in_GPa": null, "Young's_modulus_in_GPa": null}, "structure": {"cell": {"a": 5.45, "b": 7.565, "c": 5.28}, "sites": [["Na", "4c", 0.0543, 0.25, 0.4854], ["Mg", "4a", 0, 0, 0], ["F", "4c", 0.4688, 0.25, 0.5965], ["F", "8d", 0.204, 0.5505, 0.701]], "relaxed_in": "SCAN", "starting_structure": "a measured one from the Crystallography Open Database"}, "notes_on_the_results": {"notes": ["Stiffness: no reliable result. Two cells with opposite strains lie on average 0.16 meV per atom lower than they would if their stress were linear in the strain, so the stresses give no reliable elastic constants. That happens where the atoms are about to shift off their places, and any strain of that kind tips them.", "A linear fit to the stresses all the same gives, in GPa, C₁₁ = 165, C₁₂ = 47.8, C₁₃ = 59.6, C₂₂ = 158, C₂₃ = 42.4, C₃₃ = 131, C₄₄ = 42.7, C₅₅ = 53.7, C₆₆ = 50.7 (atoms relaxed under strains of about 1%, x along a and y in the plane of a and b). Hill's mean of those gives a bulk modulus of 83.2 GPa and a shear modulus of 49.2 GPa. These numbers may be far off, and don't count as results."]}, "run_times": {"this_calculation": ["The learned potential PET-OMat, finite-difference Hessian to precondition DFT's relaxation, 7 runs (20 atoms): 9 to 14 s each on 4 vCPUs (AMD EPYC), summing to 89 s.", "VASP, SCAN relaxation in a fixed cell for the elastic constants, 7 runs (20 atoms, 96 k-points): from 6.0 min (5 steps) to 21 min (13 steps) on 16 vCPUs, summing to 90 min.", "Together these used 24 vCPU-hours."]}}